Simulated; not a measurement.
{"formula": "Sr8BiSb3I4", "space_group": "R-3m", "property": "electric field gradients and quadrupole couplings", "method": {"name": "r²SCAN+rVV10", "program": "dft", "known_error": "In our tests on 74 crystals, 83 quadrupole couplings of various elements lay typically 10% from the measured ones, and within 25% four times in five, though small ones can be far off."}, "notes": ["The gradients are for atoms at rest. Vzz is the tensor's principal value of largest size. A coupling is the size of eQVzz/h, for the isotope's tabulated quadrupole moment Q (Stone, IAEA, INDC(NDS)-0833, 2021, and for Bi arXiv:2503.19488). A site's number counts its element's sites in the structure's order. The gradients are calculated with harder PAW data than usual, which can change the gradients at elements other than Bi by about a tenth.", "Spin–orbit coupling is left out, which can move the gradients at and beside Bi, Sb and I. In our tests it moved some heavy elements' by next to nothing, and Bi's in Bi₂Se₃ by over half.", "The remaining notes are on the crystal's structure and ground state.", "Without spin–orbit coupling, the gap in r²SCAN+rVV10 of a compound of Pb, Bi or Po can be far wider than the real one, as it is in PbTe and Bi₂Te₃.", "With spin–orbit coupling a gap in r²SCAN+rVV10 is usually too narrow, so it needn't be nearer the real one than the gap without."], "values": {"sites": {"Sr1": {"Vzz_1e21_V_per_m2": 3.3, "asymmetry": 0.0, "isotope": "87Sr", "quadrupole_coupling_size_MHz": 24.4, "highest_NQR_line_MHz": 4.06}, "Sr2": {"Vzz_1e21_V_per_m2": 3.27, "asymmetry": 0.11, "isotope": "87Sr", "quadrupole_coupling_size_MHz": 24.1, "highest_NQR_line_MHz": 4.02}, "Bi": {"Vzz_1e21_V_per_m2": 13.6, "asymmetry": 0.0, "Vzz_axis": "along c", "isotope": "209Bi", "quadrupole_coupling_size_MHz": 138, "highest_NQR_line_MHz": 23.1}, "Sb": {"Vzz_1e21_V_per_m2": 6.07, "asymmetry": 0.1, "isotope": "121Sb", "quadrupole_coupling_size_MHz": 79.7, "highest_NQR_line_MHz": 23.9}, "I1": {"Vzz_1e21_V_per_m2": -5.2, "asymmetry": 0.0, "isotope": "127I", "quadrupole_coupling_size_MHz": 86.4, "highest_NQR_line_MHz": 25.9}, "I2": {"Vzz_1e21_V_per_m2": -5.8, "asymmetry": 0.14, "isotope": "127I", "quadrupole_coupling_size_MHz": 96.5, "highest_NQR_line_MHz": 28.8}}}, "structure": {"cell": {"a": 9.688, "c": 23.343}, "sites": [["Sr", "6c", 0, 0, 0.2624], ["Sr", "18h", 0.1655, 0.8345, 0.5954], ["Bi", "3a", 0, 0, 0], ["Sb", "9e", 0.5, 0, 0], ["I", "3b", 0, 0, 0.5], ["I", "9d", 0.5, 0, 0.5]], "relaxed_in": "r²SCAN+rVV10", "starting_structure": "a calculated one from the Alexandria database"}, "ground_state": {"method": "r²SCAN+rVV10", "program": "dft", "energy_above_hull_meV_per_atom": 11, "magnetic_order": "none"}, "notes_on_the_results": {"notes": ["By Löwdin's projections, Bi's p orbital along the axis of Vzz holds 1.38 electrons, and the two across it 1.36 each on average. These counts move charge from anions to cations, so they compare only between sites with like neighbours, and to about 0.03 electron. In our tests an imbalance of under 0.2 electron followed the gradient poorly."]}, "run_times": {"this_property": ["r²SCAN+rVV10 single point with electric field gradients (16 atoms, 4×4×4 k-mesh, 800 eV cutoff): 1.9 min on 4 vCPUs (Intel Xeon).", "r²SCAN+rVV10 single point (16 atoms, 4×4×4 k-mesh): 58 s on 4 vCPUs (Intel Xeon).", "Together these used 12 vCPU-minutes."]}}